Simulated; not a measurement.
{"formula": "La6PdAu2", "space_group": "P2_1/c", "property": "orbital make-up of the electronic states", "method": {"name": "r²SCAN, with Löwdin's projections of the states", "program": "our DFT code", "known_error": "In our tests on 61 crystals, our DFT code and VASP agreed within 0.05 eV on a centre and 1 point on a share nine times in ten, but another choice of orbitals often changes a share by 10 to 60% of itself, and typically moves a centre by 0.1 eV, or by 0.3 for an early metal's d and 0.7 for a metal's p."}, "notes": ["Our DFT code projects the states on free atoms' orbitals, made orthogonal by Löwdin's method, and our own script averages over energy, so counts and shares are approximate.", "A shell's centre is the mean energy of the middle 80% of its filled states, over all its element's atoms, and its marks are the means around their 10% and 90% points. Its count includes its share of the bonds, so a formally empty shell has one too.", "Energies are from the Fermi level, and states are counted down to −12 eV, or −17 for La 5d. A shell may have gaps between its marks, so its centre is a mean and needn't be a level. Weight in a distant band can pull a mark far out, and the centre too.", "Densities of states are of both spins, and are converged to about 5%, except beside narrow peaks and in dips. Those at the Fermi level are averaged over about 0.1 eV, so beside a steep edge they take in its tail.", "The rest of the states lies in shells that aren't named, such as most elements' outer s, or in no orbital, as between the atoms. Most metals' empty p shells aren't projected on, so their neighbours' counts and shares take in part of that weight.", "The d shell of La is wide enough to take in part of the neighbours' states, so its weight in the filled states and at the Fermi level can be too high.", "The f shell of La is empty in the free atom, so its count is mixed in from other states, and its weight in the filled states and at the Fermi level depends much on the projection.", "These states are calculated without spin–orbit coupling, which would split Au 5d."], "caution": "The crystal's structure or ground state is in some doubt; see the notes after the results.", "structure": {"cell": {"a": 7.046, "b": 7.674, "c": 12.508, "beta": 120.19}, "sites": [["La", "4e", 0.1069, 0.0359, 0.2604], ["La", "4e", 0.2404, 0.6677, 0.0659], ["La", "4e", 0.3956, 0.194, 0.0684], ["Pd", "2a", 0, 0, 0], ["Au", "4e", 0.3308, 0.1129, 0.7717]], "relaxed_in": "r²SCAN", "starting_structure": "a calculated one from the Alexandria database"}, "values": {"filled_shells": {"La 5d": {"electrons_per_atom": 2.2, "centre_eV": -1.44, "lower_mark_eV": -4.6, "upper_mark_eV": -0.2}, "La 4f": {"electrons_per_atom": 0.1, "centre_eV": -1.62, "lower_mark_eV": -4.9, "upper_mark_eV": -0.1}, "Pd 4d": {"electrons_per_atom": 9.1, "centre_eV": -3.95, "lower_mark_eV": -4.1, "upper_mark_eV": -3.8}, "Au 5d": {"electrons_per_atom": 9.5, "centre_eV": -5.1, "lower_mark_eV": -5.3, "upper_mark_eV": -4.9}}, "states_at_the_fermi_level_per_eV_per_atom": 1.04, "mean_states_per_eV_per_atom_in_ranges_from_the_fermi_level": {"−1.5 to 0 eV": 0.88, "−0.3 to 0 eV": 1.0, "0 to 0.3 eV": 1.08, "0 to 1.5 eV": 1.55}, "shares_at_the_fermi_level_percent": {"La 5d": 73, "La 4f": 8, "Au 5d": 1, "Pd 4d": 1, "the rest": 17}, "states_at_the_fermi_level_per_eV_per_atom_of_its_element": {"La 5d": 1.14, "La 4f": 0.12, "Pd 4d": 0.11, "Au 5d": 0.059}}, "ground_state": {"method": "r²SCAN", "program": "our DFT code", "energy_above_hull_meV_per_atom": 70, "magnetic_order": "ferromagnetic", "kind_of_order_is_decided_in_this_method": false}, "notes_on_the_results": {"notes": ["Within 1.5 eV of the Fermi level the density of states, per eV and atom and averaged over about 0.1 eV, is highest (2.23) at the upper end of that range. Within 1.5 eV of the Fermi level it is lowest (0.65) at −1.40 eV.", "The remaining notes are on the crystal's structure and ground state.", "The magnetic order is undecided, since a rougher run with opposed spins, which are slight within the atomic spheres, ended near or below parallel spins and wasn't followed up. DFT often gives a metal weak moments that the real one lacks, so this one's may not be real."]}, "run_times": {"this_property": ["Our DFT code, r²SCAN single point with density of states (18 atoms, 100 k-points, 540-point k-mesh for the density of states, spin-polarised): 15 min on 16 vCPUs (Intel Xeon)."]}}